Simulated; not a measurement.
{"formula": "Ni7GeP2", "space_group": "I4/mmm", "property": "relaxed structure and formation energy", "method": {"name": "r²SCAN", "program": "dft", "known_error": "On compounds other than oxides and halides in our tests, it missed measured formation enthalpies by 0.06 eV per atom and volumes by 1.6% on average. Its competing phases and elements may have used any of our builds. Put on one zero, their energies agreed within 0.13 meV per atom in nine of ten, but about one magnetic run in fifty ended in another state."}, "notes": ["A learned potential took the relaxation's first steps, and DFT finished it. No distortion of lower symmetry was looked for, except any that an order of spins or orbitals brings, so the crystal may be unstable against one.", "The hull is built from a list of measured and predicted phases of these elements, in the same method. Most of those were relaxed by a learned potential and then loosely by DFT, which in a few left the potential's cell as it was.", "In our tests the cohesive energies of 22 transition metals missed by 0.4 eV per atom on average, and a compound carries its elements' errors in proportion.", "The states at the Fermi level are averaged over about 0.1 eV.", "A label such as Ni1 counts that element's sites, in the structure's order.", "The formation energy is relative to ferromagnetic fcc Ni, diamond Ge and black P (measured enthalpies usually start from red P or else from white P, which lies higher).", "Our list of phases has no other structure of this formula, so none was compared."], "caution": "Some of these results are doubtful; see the notes after them.", "structure": {"cell": {"a": 3.622, "c": 17.4}, "sites": [["Ni", "2a", 0, 0, 0], ["Ni", "4d", 0, 0.5, 0.25], ["Ni", "8g", 0, 0.5, 0.1001], ["Ge", "2b", 0, 0, 0.5], ["P", "4e", 0, 0, 0.1724]], "relaxed_in": "r²SCAN", "before_relaxation": {"source": "a calculated one from the Alexandria database", "space_group": "I4/mmm", "cell": {"a": 3.659, "c": 17.593}, "sites": [["Ni", "2a", 0, 0, 0], ["Ni", "4d", 0, 0.5, 0.25], ["Ni", "8g", 0, 0.5, 0.1008], ["Ge", "2b", 0, 0, 0.5], ["P", "4e", 0, 0, 0.1728]]}}, "values": {"formation_energy_eV_per_atom": -0.431, "energy_above_hull_meV_per_atom": 2, "cohesive_energy_eV_per_atom": 4.75, "band_gap_eV": 0.0, "states_at_fermi_level_per_eV_per_atom": 0.54, "unenhanced_sommerfeld_coefficient_mJ_per_K2_per_mol_of_atoms": 1.26, "density_g_per_cm3": 7.94, "volume_Å3_per_atom": 11.41, "magnetic_order": "ferromagnetic", "kind_of_order_is_decided_in_this_method": false, "net_moment_μB_per_formula_unit": 0.54, "dimensions_of_bonding": 3, "is_polar": false, "nearest_neighbours_Å": {"Ni–P": 2.21, "Ni–Ge": 2.51, "Ni–Ni": 2.51}, "neighbours": {"Ni1": "8 Ni at 2.51 Å and 4 Ge at 2.56 Å [cuboctahedron]", "Ni2": "4 P at 2.26 Å and 6 Ni (4 at 2.56 and 2 at 2.61 Å) [NiP₄ tetrahedron]", "Ni3": "2 P at 2.21 Å (110° apart), 7 Ni (2 at 2.51, 4 at 2.56 and 1 at 2.61 Å) and 2 Ge at 2.51 Å", "Ge": "12 Ni (8 at 2.51 and 4 at 2.56 Å) [cuboctahedron]", "P": "8 Ni (4 at 2.21 and 4 at 2.26 Å) [PNi₈ cube]"}, "shortest_distances_of_other_pairs_Å": {"Ge–Ge": 3.62}, "lowest_mixture_of_other_formulas": [{"formula": "Ni5GeP", "space_group": "P4/mmm", "share_of_atoms": 0.7, "formation_energy_eV_per_atom": -0.394, "structure_is_from": "Alexandria"}, {"formula": "Ni2P", "space_group": "Fm-3m", "share_of_atoms": 0.3, "formation_energy_eV_per_atom": -0.524, "structure_is_from": "Alexandria"}], "energy_above_that_mixture_meV_per_atom": 2}, "notes_on_the_results": {"notes": ["Through its 4 P, Ni2 shares edges with 6 Ni, and corners with 16 Ni (Ni–P–Ni 107 to 178°). Through its 2 P, Ni3 shares an edge with 1 Ni, and corners with 12 Ni (Ni–P–Ni 71 to 178°). That count leaves out Ge.", "The Ni₂P in the mixture lies 33 meV per atom below a measured form, which is in space group P-62m (COD 1537576).", "The relaxed crystal is itself among the listed phases, one from Alexandria.", "The magnetic order is undecided, since the lowest states are too close to rank with confidence. DFT often gives a metal weak moments that the real one lacks, so this one's may not be real."]}, "run_times": {"relaxation_and_ground_state": ["The learned potential PET-OMat, first guess at the structure, which DFT may not use (10 atoms): 11 s on 4 vCPUs (AMD EPYC).", "r²SCAN single point, 10 runs: from 9 s (10 atoms, 288 k-points, light settings) to 41 s (10 atoms, 800 k-points, spin-polarised) on 4 vCPUs (AMD EPYC), summing to 3.5 min.", "r²SCAN single point (20 atoms, 144 k-points, spin-polarised, light settings): 23 s on 16 vCPUs (AMD EPYC).", "r²SCAN relaxation (10 atoms, 400 k-points, spin-polarised, 5 steps): 14 s on 16 vCPUs (AMD EPYC).", "r²SCAN single point with band energies (10 atoms, 800 k-points, bands at 184 k-points, spin-polarised): 20 s on 16 vCPUs (AMD EPYC).", "Together these used 30 vCPU-minutes."]}}